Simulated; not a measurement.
{"material": "amorphous Mg₀.₈Hf₀.₂O₁.₂ on Si", "family": "amorphous insulators on silicon, germanium and other cubic channels", "design": {"channel": "Si", "host": "Mg", "guest": "Hf", "share": 0.2, "nitrogen": 0}, "what": "one periodic stack of amorphous Mg₀.₈Hf₀.₂O₁.₂ and Si(001), with two interfaces", "formula": "Hf12Mg48O88Si88", "method": "A stack is periodic, with two abrupt interfaces on Si(001), and has no native oxide, interlayer, hydrogen or fixed charge. The insulator has just enough extra anions to take the electrons of the faces' cut bonds. The insulator was melted and quenched between the faces by the learned potential PET-MAD, with every mass set to 25 u, under restraints that keep the channel whole, its back bonds free of anions, the anions apart and the film unpolarised. Then r²SCAN relaxed it for up to about eight steps at one k-point, with the channel's inner planes held, and lined up the two sides by the potentials at their atoms. The insulator's edges are medians over 6 cells of the glass alone, which PET-MAD quenched and r²SCAN relaxed. They are from PBE0 with 1/ε∞ of exact exchange, in one snapshot of PET-MAD's zero-point and 300 K vibrations. The channel's edges are HSE06's at r²SCAN's lattice, with the valence edge raised as spin–orbit coupling raises r²SCAN's. The code is our DFT code, but for the channel's lattice and spin–orbit shift and the glass's ε∞, which are VASP's.", "check_against_measurements": {"summary": "This method failed its check, against internal photoemission from one group on 12 channels and photoemission from seven groups on silicon. Between channels, a change in the insulator's conduction edge over the channel's valence edge was 0.68 eV off (root mean square), where 0.5 was allowed and predicting no change gives 0.70. A change of insulator was 0.69 eV off for electrons, against 0.64, and 0.87 for holes, against 0.92. Without silica, both were about twice as far off as predicting no change. Against internal photoemission, the conduction edges of insulators other than silica lay 0.5 eV too low on silicon, on average, and 0.5 eV too high on germanium. Barriers for holes were 0.7 eV too high on average, and Al₂O₃'s and HfO₂'s on silicon 0.9 to 2.3 eV too high. Nine of the alloy channels weren't compared, SiGe among them. The channel's gap, which the barrier for electrons subtracts, is unchecked, as are the density, the permittivity and the bonds.", "properties": {}}, "caveats": ["The potential feels no long-range field, and it sets where the ions near the interface end up, and so the interface's dipole. Melting eight pairs again in r²SCAN moved their mean barriers by up to 0.7 eV, and the standard errors leave that out.", "A stack has a gap if r²SCAN gives it over 0.3 eV at its one k-point. The others are averaged in, and the mean is unsound if they are the majority.", "By our own rule, a cell is partly crystallised if its cations' strongest Bragg peak is over half a perfect crystal's. Glassy ones have 0.15 to 0.4 of it, and some lie between.", "The hybrid's gaps of these glasses can miss those of real films by about 2 eV either way. Silica's is 9.9 eV against a measured 8.9 (Afanas'ev and Stesmans, 2000)."], "against_photoemission": "This very pair wasn't compared. In the check's MgO on Si, the insulator's conduction edge over the channel's valence edge is 0.80 eV below one group's measured value, and the barrier for holes is 0.31 eV above what follows from that group's gap of the insulator. This design may miss by another amount.", "this_stack": {"electron_barrier_ev": 1.129, "hole_barrier_ev": 3.691, "r2scan_gap_at_one_k_point_ev": 1.239}, "mean_of_all_stacks": {"electron_barrier_ev": 1.344, "hole_barrier_ev": 3.477, "percent_with_a_gap": 100.0}, "partly_crystallised": false, "strongest_bragg_peak_of_the_cations": 0.386, "mean_atom_of_the_channel_faces": {"bonds_to_insulator_anions": 2.0, "bonds_to_insulator_cations": 0.188, "bonds_along_the_face": 0.0, "share_with_under_four_bonds": 0.0}, "largest_force_left_ev_angstrom": 0.163, "quench_ps": 14.1, "structure_from_learned_potential": {"lattice_angstrom": [[10.88, 0.0, 0.0], [0.0, 10.88, 0.0], [0.0, 0.0, 31.149]], "sites_fractional": [["Si", 0.0194, 0.0155, 0.4337], ["Si", 0.2304, 0.2288, 0.4376], ["Si", 0.9728, 0.4852, 0.4406], ["Si", 0.2558, 0.7648, 0.4377], ["Si", 0.4715, 0.9711, 0.4334], ["Si", 0.7699, 0.27, 0.4432], ["Si", 0.5217, 0.5183, 0.436], ["Si", 0.7326, 0.7244, 0.435], ["Si", 0.1211, 0.3774, 0.3972], ["Si", 0.3716, 0.1233, 0.3929], ["Si", 0.1239, 0.8726, 0.3905], ["Si", 0.3725, 0.6244, 0.3952], ["Si", 0.6286, 0.3716, 0.3954], ["Si", 0.8712, 0.1282, 0.3956], ["Si", 0.6216, 0.8679, 0.393], ["Si", 0.8696, 0.6156, 0.3913], ["Si", 0.9993, 0.2509, 0.3508], ["Si", 0.2492, 0.9996, 0.348], ["Si", 0.9959, 0.7461, 0.3493], ["Si", 0.2479, 0.4982, 0.3515], ["Si", 0.5004, 0.2496, 0.3508], ["Si", 0.7486, 0.9995, 0.3512], ["Si", 0.4962, 0.7466, 0.349], ["Si", 0.746, 0.4939, 0.3482], ["Si", 0.125, 0.125, 0.3056], ["Si", 0.375, 0.375, 0.3056], ["Si", 0.125, 0.625, 0.3056], ["Si", 0.375, 0.875, 0.3056], ["Si", 0.625, 0.125, 0.3056], ["Si", 0.875, 0.375, 0.3056], ["Si", 0.625, 0.625, 0.3056], ["Si", 0.875, 0.875, 0.3056], ["Si", 0.0, 0.0, 0.262], ["Si", 0.25, 0.25, 0.262], ["Si", 0.0, 0.5, 0.262], ["Si", 0.25, 0.75, 0.262], ["Si", 0.5, 0.0, 0.262], ["Si", 0.75, 0.25, 0.262], ["Si", 0.5, 0.5, 0.262], ["Si", 0.75, 0.75, 0.262], ["Si", 0.125, 0.375, 0.2183], ["Si", 0.375, 0.125, 0.2183], ["Si", 0.125, 0.875, 0.2183], ["Si", 0.375, 0.625, 0.2183], ["Si", 0.625, 0.375, 0.2183], ["Si", 0.875, 0.125, 0.2183], ["Si", 0.625, 0.875, 0.2183], ["Si", 0.875, 0.625, 0.2183], ["Si", 0.0, 0.25, 0.1746], ["Si", 0.25, 0.0, 0.1746], ["Si", 0.0, 0.75, 0.1746], ["Si", 0.25, 0.5, 0.1746], ["Si", 0.5, 0.25, 0.1746], ["Si", 0.75, 0.0, 0.1746], ["Si", 0.5, 0.75, 0.1746], ["Si", 0.75, 0.5, 0.1746], ["Si", 0.125, 0.125, 0.131], ["Si", 0.375, 0.375, 0.131], ["Si", 0.125, 0.625, 0.131], ["Si", 0.375, 0.875, 0.131], ["Si", 0.625, 0.125, 0.131], ["Si", 0.875, 0.375, 0.131], ["Si", 0.625, 0.625, 0.131], ["Si", 0.875, 0.875, 0.131], ["Si", 0.9971, 0.0067, 0.0853], ["Si", 0.2445, 0.2539, 0.0864], ["Si", 0.0001, 0.5022, 0.0869], ["Si", 0.2475, 0.7513, 0.0874], ["Si", 0.4973, 0.0081, 0.0874], ["Si", 0.7526, 0.2459, 0.0853], ["Si", 0.4973, 0.5065, 0.0875], ["Si", 0.747, 0.7508, 0.0878], ["Si", 0.1246, 0.3825, 0.0408], ["Si", 0.3699, 0.1314, 0.0428], ["Si", 0.1263, 0.88, 0.0444], ["Si", 0.3747, 0.6337, 0.0422], ["Si", 0.6231, 0.378, 0.0464], ["Si", 0.8814, 0.1323, 0.0355], ["Si", 0.6256, 0.8828, 0.0455], ["Si", 0.8715, 0.6257, 0.0443], ["Si", 0.9844, 0.2929, 0.9908], ["Si", 0.2607, 0.9917, 0.9989], ["Si", 0.9867, 0.7656, 0.0034], ["Si", 0.2694, 0.4912, 0.9981], ["Si", 0.4769, 0.2819, 0.0029], ["Si", 0.7714, 0.9728, 0.9991], ["Si", 0.4745, 0.7917, 0.0022], ["Si", 0.7606, 0.4831, 0.0022], ["O", 0.3194, 0.9592, 0.8392], ["Mg", 0.3649, 0.6058, 0.5763], ["Mg", 0.9499, 0.8563, 0.9212], ["O", 0.8815, 0.8706, 0.9861], ["Mg", 0.7505, 0.0525, 0.608], ["O", 0.9614, 0.9308, 0.7196], ["O", 0.2367, 0.2271, 0.5986], ["O", 0.4028, 0.8032, 0.6941], ["O", 0.4506, 0.7245, 0.5346], ["O", 0.0171, 0.5283, 0.5818], ["O", 0.2222, 0.5457, 0.9526], ["Mg", 0.8827, 0.6721, 0.5764], ["Mg", 0.069, 0.0525, 0.7489], ["O", 0.4812, 0.5028, 0.71], ["O", 0.15, 0.7502, 0.6819], ["O", 0.5104, 0.0517, 0.7938], ["O", 0.6978, 0.2105, 0.7808], ["O", 0.6276, 0.6239, 0.4547], ["Mg", 0.396, 0.8888, 0.516], ["O", 0.4578, 0.4727, 0.8978], ["Mg", 0.6098, 0.6002, 0.7399], ["Mg", 0.6141, 0.0935, 0.6922], ["O", 0.0133, 0.5189, 0.6828], ["O", 0.1577, 0.4725, 0.7512], ["O", 0.019, 0.2972, 0.6423], ["O", 0.7486, 0.2341, 0.6863], ["Mg", 0.3293, 0.0604, 0.7867], ["Hf", 0.696, 0.0218, 0.7959], ["O", 0.0733, 0.964, 0.8046], ["O", 0.9829, 0.2148, 0.7316], ["Mg", 0.1637, 0.1721, 0.9174], ["Mg", 0.8421, 0.1906, 0.5383], ["O", 0.3279, 0.2478, 0.7858], ["O", 0.0399, 0.2849, 0.9421], ["Mg", 0.3336, 0.4118, 0.7465], ["O", 0.3776, 0.389, 0.9864], ["O", 0.9074, 0.6722, 0.7464], ["Hf", 0.5192, 0.537, 0.8386], ["Mg", 0.57, 0.8199, 0.6681], ["Hf", 0.4844, 0.2907, 0.8991], ["O", 0.2577, 0.3134, 0.6922], ["Mg", 0.7156, 0.7645, 0.8413], ["Mg", 0.3957, 0.6308, 0.6721], ["Hf", 0.2612, 0.906, 0.6791], ["Mg", 0.9861, 0.8813, 0.6561], ["O", 0.7369, 0.4571, 0.7336], ["O", 0.5149, 0.0074, 0.4806], ["Mg", 0.5385, 0.587, 0.935], ["O", 0.7049, 0.6815, 0.5645], ["O", 0.509, 0.2261, 0.719], ["Mg", 0.8369, 0.3216, 0.6343], ["Hf", 0.7644, 0.0951, 0.899], ["O", 0.7261, 0.47, 0.6462], ["Mg", 0.5995, 0.0926, 0.5246], ["O", 0.1376, 0.7242, 0.7853], ["Mg", 0.4825, 0.0134, 0.8561], ["Mg", 0.3485, 0.1649, 0.6992], ["Mg", 0.5176, 0.2358, 0.7841], ["O", 0.6975, 0.5366, 0.9588], ["O", 0.1235, 0.1201, 0.4497], ["O", 0.201, 0.0469, 0.9568], ["Mg", 0.6495, 0.8341, 0.9183], ["Mg", 0.5829, 0.3195, 0.584], ["O", 0.535, 0.7506, 0.957], ["O", 0.4969, 0.322, 0.6392], ["O", 0.8721, 0.4016, 0.8198], ["O", 0.6863, 0.7165, 0.7005], ["O", 0.7592, 0.0238, 0.5463], ["Hf", 0.0825, 0.3548, 0.701], ["O", 0.9794, 0.7943, 0.5445], ["Mg", 0.1489, 0.1307, 0.515], ["Mg", 0.7934, 0.6051, 0.9119], ["O", 0.0204, 0.2015, 0.5523], ["Mg", 0.7333, 0.2878, 0.8356], ["Mg", 0.7904, 0.8325, 0.7307], ["Hf", 0.1238, 0.6171, 0.905], ["Mg", 0.8494, 0.9007, 0.5183], ["Hf", 0.3652, 0.0885, 0.5866], ["O", 0.0807, 0.2139, 0.8584], ["O", 0.1872, 0.7337, 0.4827], ["O", 0.249, 0.998, 0.5437], ["Hf", 0.9717, 0.3641, 0.8753], ["O", 0.4757, 0.4674, 0.4815], ["O", 0.9543, 0.5329, 0.9019], ["O", 0.5374, 0.2396, 0.9575], ["O", 0.3689, 0.0462, 0.6516], ["O", 0.7217, 0.0041, 0.7317], ["O", 0.2713, 0.5332, 0.6416], ["O", 0.5656, 0.3611, 0.8345], ["Hf", 0.194, 0.8276, 0.8359], ["O", 0.3609, 0.8712, 0.4501], ["O", 0.8139, 0.7764, 0.474], ["O", 0.1383, 0.4576, 0.8568], ["O", 0.3217, 0.2295, 0.8876], ["O", 0.9306, 0.7151, 0.6373], ["O", 0.637, 0.925, 0.8612], ["O", 0.4706, 0.2117, 0.5525], ["Hf", 0.1044, 0.6203, 0.6305], ["Mg", 0.976, 0.8228, 0.7785], ["O", 0.7979, 0.8583, 0.7946], ["Mg", 0.8226, 0.5433, 0.7825], ["O", 0.8207, 0.0972, 0.8361], ["O", 0.6579, 0.6168, 0.8003], ["O", 0.0134, 0.5657, 0.4818], ["Mg", 0.2098, 0.5628, 0.809], ["O", 0.1421, 0.952, 0.6279], ["O", 0.0374, 0.7208, 0.9569], ["Mg", 0.5723, 0.5975, 0.5197], ["O", 0.5225, 0.4821, 0.5673], ["Mg", 0.0016, 0.7555, 0.4817], ["O", 0.2016, 0.7052, 0.5827], ["O", 0.0709, 0.7948, 0.8799], ["O", 0.2617, 0.6711, 0.8616], ["Mg", 0.8353, 0.6007, 0.6842], ["O", 0.8669, 0.3862, 0.9871], ["O", 0.4926, 0.9666, 0.5657], ["O", 0.9858, 0.954, 0.4794], ["O", 0.5891, 0.1545, 0.8749], ["O", 0.8759, 0.3751, 0.4549], ["O", 0.7251, 0.2153, 0.4889], ["Mg", 0.564, 0.8033, 0.5761], ["O", 0.7041, 0.9925, 0.9517], ["O", 0.7446, 0.2405, 0.5892], ["O", 0.8096, 0.2748, 0.8945], ["O", 0.3692, 0.8906, 0.9879], ["Mg", 0.1361, 0.8661, 0.5683], ["O", 0.3833, 0.5229, 0.7966], ["Mg", 0.06, 0.1308, 0.6139], ["Mg", 0.1068, 0.358, 0.5748], ["O", 0.9099, 0.043, 0.6376], ["O", 0.2515, 0.4628, 0.551], ["O", 0.9331, 0.0286, 0.9064], ["Hf", 0.6038, 0.3707, 0.6874], ["Mg", 0.9922, 0.0612, 0.8484], ["Mg", 0.3214, 0.3621, 0.6321], ["Mg", 0.6282, 0.5741, 0.6075], ["Mg", 0.8149, 0.2938, 0.746], ["Mg", 0.3807, 0.3647, 0.5221], ["O", 0.2439, 0.0299, 0.7293], ["O", 0.6161, 0.6493, 0.8813], ["O", 0.5049, 0.6942, 0.6255], ["O", 0.2681, 0.2559, 0.4871], ["Mg", 0.1379, 0.5933, 0.5306], ["O", 0.8091, 0.7741, 0.8978], ["Mg", 0.2308, 0.299, 0.8378], ["Mg", 0.8642, 0.0822, 0.6964], ["Mg", 0.0835, 0.6344, 0.7304], ["O", 0.6383, 0.9725, 0.6472]]}, "structure_after_r2scan": {"lattice_angstrom": [[10.88, 0.0, 0.0], [0.0, 10.88, 0.0], [0.0, 0.0, 31.149]], "sites_fractional": [["Si", 0.0205, 0.0145, 0.4336], ["Si", 0.2311, 0.2277, 0.4373], ["Si", 0.9743, 0.4838, 0.4402], ["Si", 0.2578, 0.7649, 0.4373], ["Si", 0.4736, 0.9702, 0.4332], ["Si", 0.7721, 0.2695, 0.4428], ["Si", 0.5228, 0.5181, 0.4356], ["Si", 0.7342, 0.7233, 0.4345], ["Si", 0.1224, 0.3769, 0.3972], ["Si", 0.3733, 0.1231, 0.3932], ["Si", 0.1245, 0.872, 0.3905], ["Si", 0.3732, 0.6239, 0.3951], ["Si", 0.6294, 0.371, 0.3956], ["Si", 0.8722, 0.1272, 0.3956], ["Si", 0.6232, 0.8679, 0.393], ["Si", 0.8711, 0.6148, 0.3912], ["Si", 0.9997, 0.2507, 0.3507], ["Si", 0.25, 0.9998, 0.3481], ["Si", 0.9962, 0.7459, 0.3491], ["Si", 0.2483, 0.4982, 0.3511], ["Si", 0.501, 0.2497, 0.3506], ["Si", 0.749, 0.9996, 0.3508], ["Si", 0.4968, 0.7468, 0.349], ["Si", 0.7463, 0.4936, 0.3481], ["Si", 0.125, 0.125, 0.3056], ["Si", 0.375, 0.375, 0.3056], ["Si", 0.125, 0.625, 0.3056], ["Si", 0.375, 0.875, 0.3056], ["Si", 0.625, 0.125, 0.3056], ["Si", 0.875, 0.375, 0.3056], ["Si", 0.625, 0.625, 0.3056], ["Si", 0.875, 0.875, 0.3056], ["Si", 0.0, 0.0, 0.262], ["Si", 0.25, 0.25, 0.262], ["Si", 0.0, 0.5, 0.262], ["Si", 0.25, 0.75, 0.262], ["Si", 0.5, 0.0, 0.262], ["Si", 0.75, 0.25, 0.262], ["Si", 0.5, 0.5, 0.262], ["Si", 0.75, 0.75, 0.262], ["Si", 0.125, 0.375, 0.2183], ["Si", 0.375, 0.125, 0.2183], ["Si", 0.125, 0.875, 0.2183], ["Si", 0.375, 0.625, 0.2183], ["Si", 0.625, 0.375, 0.2183], ["Si", 0.875, 0.125, 0.2183], ["Si", 0.625, 0.875, 0.2183], ["Si", 0.875, 0.625, 0.2183], ["Si", 0.0, 0.25, 0.1746], ["Si", 0.25, 0.0, 0.1746], ["Si", 0.0, 0.75, 0.1746], ["Si", 0.25, 0.5, 0.1746], ["Si", 0.5, 0.25, 0.1746], ["Si", 0.75, 0.0, 0.1746], ["Si", 0.5, 0.75, 0.1746], ["Si", 0.75, 0.5, 0.1746], ["Si", 0.125, 0.125, 0.131], ["Si", 0.375, 0.375, 0.131], ["Si", 0.125, 0.625, 0.131], ["Si", 0.375, 0.875, 0.131], ["Si", 0.625, 0.125, 0.131], ["Si", 0.875, 0.375, 0.131], ["Si", 0.625, 0.625, 0.131], ["Si", 0.875, 0.875, 0.131], ["Si", 0.9985, 0.0047, 0.0854], ["Si", 0.2467, 0.2519, 0.0865], ["Si", 0.0012, 0.5006, 0.0871], ["Si", 0.2493, 0.75, 0.0875], ["Si", 0.4992, 0.0058, 0.0873], ["Si", 0.754, 0.2446, 0.0856], ["Si", 0.4987, 0.5049, 0.0876], ["Si", 0.7484, 0.7494, 0.0879], ["Si", 0.1261, 0.3803, 0.0411], ["Si", 0.3721, 0.1285, 0.0428], ["Si", 0.1276, 0.8778, 0.0446], ["Si", 0.3769, 0.6317, 0.0422], ["Si", 0.6242, 0.3756, 0.0467], ["Si", 0.8822, 0.1299, 0.0355], ["Si", 0.6264, 0.8793, 0.0452], ["Si", 0.8728, 0.6239, 0.0445], ["Si", 0.9862, 0.2902, 0.9917], ["Si", 0.2633, 0.9876, 0.9994], ["Si", 0.989, 0.7626, 0.0038], ["Si", 0.2714, 0.4882, 0.9989], ["Si", 0.4792, 0.279, 0.0032], ["Si", 0.7736, 0.969, 0.9994], ["Si", 0.477, 0.7878, 0.0016], ["Si", 0.763, 0.4799, 0.0032], ["O", 0.3196, 0.955, 0.8393], ["Mg", 0.3704, 0.6041, 0.576], ["Mg", 0.9537, 0.8512, 0.921], ["O", 0.8835, 0.8671, 0.9867], ["Mg", 0.7547, 0.0485, 0.6077], ["O", 0.9643, 0.9241, 0.7194], ["O", 0.2406, 0.223, 0.5983], ["O", 0.4082, 0.7988, 0.6944], ["O", 0.4556, 0.7228, 0.5344], ["O", 0.0217, 0.5245, 0.5817], ["O", 0.2253, 0.5412, 0.9528], ["Mg", 0.8879, 0.6674, 0.5761], ["Mg", 0.0724, 0.0455, 0.7486], ["O", 0.4859, 0.4962, 0.7096], ["O", 0.1544, 0.7462, 0.6816], ["O", 0.5118, 0.0458, 0.794], ["O", 0.7025, 0.2012, 0.7809], ["O", 0.6286, 0.6235, 0.4542], ["Mg", 0.401, 0.8869, 0.5156], ["O", 0.461, 0.463, 0.8978], ["Mg", 0.6141, 0.5928, 0.7398], ["Mg", 0.6172, 0.0856, 0.6927], ["O", 0.0183, 0.513, 0.6828], ["O", 0.162, 0.4663, 0.7513], ["O", 0.024, 0.2923, 0.6425], ["O", 0.7516, 0.2258, 0.6858], ["Mg", 0.3312, 0.0557, 0.787], ["Hf", 0.6974, 0.0122, 0.7971], ["O", 0.0759, 0.9587, 0.8044], ["O", 0.9866, 0.2083, 0.7313], ["Mg", 0.1668, 0.168, 0.9181], ["Mg", 0.8463, 0.1855, 0.5376], ["O", 0.3319, 0.2426, 0.7862], ["O", 0.042, 0.2806, 0.9429], ["Mg", 0.3374, 0.4048, 0.7466], ["O", 0.3791, 0.3854, 0.9873], ["O", 0.9123, 0.665, 0.7463], ["Hf", 0.5243, 0.5267, 0.8391], ["Mg", 0.5757, 0.8137, 0.6681], ["Hf", 0.4894, 0.2812, 0.8986], ["O", 0.2611, 0.3073, 0.6918], ["Mg", 0.7185, 0.7535, 0.8411], ["Mg", 0.4004, 0.6259, 0.6723], ["Hf", 0.2673, 0.9014, 0.6788], ["Mg", 0.992, 0.8761, 0.6561], ["O", 0.742, 0.4492, 0.7333], ["O", 0.5186, 0.0046, 0.4806], ["Mg", 0.5407, 0.5798, 0.9353], ["O", 0.7101, 0.6786, 0.5645], ["O", 0.5128, 0.2206, 0.7189], ["Mg", 0.8414, 0.3149, 0.6344], ["Hf", 0.7743, 0.0974, 0.9014], ["O", 0.7302, 0.464, 0.6456], ["Mg", 0.6044, 0.0917, 0.5237], ["O", 0.1423, 0.7181, 0.7852], ["Mg", 0.4837, 0.0053, 0.8564], ["Mg", 0.3527, 0.1597, 0.6987], ["Mg", 0.5221, 0.2283, 0.7841], ["O", 0.6998, 0.5325, 0.9596], ["O", 0.1244, 0.1194, 0.4496], ["O", 0.2038, 0.0417, 0.957], ["Mg", 0.6517, 0.8316, 0.9175], ["Mg", 0.5876, 0.3166, 0.5832], ["O", 0.5367, 0.7464, 0.956], ["O", 0.5007, 0.3163, 0.6385], ["O", 0.878, 0.3949, 0.8198], ["O", 0.6908, 0.7087, 0.7004], ["O", 0.7625, 0.0196, 0.546], ["Hf", 0.0866, 0.3487, 0.7012], ["O", 0.9844, 0.7899, 0.5441], ["Mg", 0.1531, 0.1277, 0.5147], ["Mg", 0.7978, 0.6005, 0.913], ["O", 0.0241, 0.1971, 0.5519], ["Mg", 0.7402, 0.2795, 0.8353], ["Mg", 0.7944, 0.8241, 0.7312], ["Hf", 0.1285, 0.6132, 0.9051], ["Mg", 0.8526, 0.8959, 0.5183], ["Hf", 0.3703, 0.0856, 0.5861], ["O", 0.0844, 0.2099, 0.8587], ["O", 0.1911, 0.7319, 0.4827], ["O", 0.2536, 0.9956, 0.5434], ["Hf", 0.9771, 0.3613, 0.8753], ["O", 0.4776, 0.4666, 0.4812], ["O", 0.959, 0.5292, 0.9019], ["O", 0.54, 0.2367, 0.9577], ["O", 0.3751, 0.0411, 0.6513], ["O", 0.7232, 0.9949, 0.7324], ["O", 0.275, 0.5287, 0.6423], ["O", 0.5707, 0.3506, 0.8351], ["Hf", 0.1976, 0.8214, 0.8359], ["O", 0.3626, 0.871, 0.45], ["O", 0.8153, 0.7733, 0.474], ["O", 0.144, 0.4536, 0.8572], ["O", 0.3265, 0.2206, 0.8876], ["O", 0.9354, 0.7102, 0.6372], ["O", 0.6304, 0.9069, 0.8583], ["O", 0.4744, 0.2089, 0.5519], ["Hf", 0.1093, 0.6161, 0.6305], ["Mg", 0.9799, 0.8163, 0.7786], ["O", 0.8024, 0.8499, 0.795], ["Mg", 0.8273, 0.5358, 0.7821], ["O", 0.8219, 0.0894, 0.8378], ["O", 0.6619, 0.6065, 0.8001], ["O", 0.0166, 0.5628, 0.4818], ["Mg", 0.2158, 0.5574, 0.8089], ["O", 0.1472, 0.9478, 0.6278], ["O", 0.0418, 0.7181, 0.9573], ["Mg", 0.576, 0.5953, 0.5191], ["O", 0.5276, 0.4794, 0.567], ["Mg", 0.0046, 0.7528, 0.4807], ["O", 0.2066, 0.7026, 0.5832], ["O", 0.0726, 0.7878, 0.879], ["O", 0.2676, 0.6667, 0.8617], ["Mg", 0.841, 0.5944, 0.6839], ["O", 0.8696, 0.3842, 0.9873], ["O", 0.4967, 0.9633, 0.566], ["O", 0.9871, 0.9528, 0.4794], ["O", 0.5957, 0.142, 0.8765], ["O", 0.8771, 0.3747, 0.4554], ["O", 0.7277, 0.2135, 0.4886], ["Mg", 0.5691, 0.8004, 0.576], ["O", 0.7081, 0.9888, 0.9515], ["O", 0.749, 0.2363, 0.5887], ["O", 0.8137, 0.2759, 0.8951], ["O", 0.3712, 0.8865, 0.9875], ["Mg", 0.1406, 0.8627, 0.5679], ["O", 0.3887, 0.5151, 0.7967], ["Mg", 0.0645, 0.1266, 0.6137], ["Mg", 0.1112, 0.3541, 0.5742], ["O", 0.9146, 0.038, 0.6374], ["O", 0.2564, 0.4606, 0.5512], ["O", 0.9404, 0.0251, 0.9072], ["Hf", 0.6076, 0.364, 0.6867], ["Mg", 0.996, 0.0563, 0.8484], ["Mg", 0.325, 0.3578, 0.6319], ["Mg", 0.6331, 0.5706, 0.6072], ["Mg", 0.8177, 0.2852, 0.7455], ["Mg", 0.3839, 0.3623, 0.5214], ["O", 0.2477, 0.0243, 0.7289], ["O", 0.6227, 0.6354, 0.8814], ["O", 0.5086, 0.6898, 0.6253], ["O", 0.2699, 0.2546, 0.4869], ["Mg", 0.142, 0.591, 0.5303], ["O", 0.8114, 0.7696, 0.8984], ["Mg", 0.2363, 0.2946, 0.8385], ["Mg", 0.8658, 0.0732, 0.6963], ["Mg", 0.0882, 0.6286, 0.7302], ["O", 0.6447, 0.9663, 0.6473]]}, "definitions": "The barrier for holes is the channel's valence edge less the insulator's, and that for electrons is the insulator's conduction edge less the channel's. By our own rule, the glass's valence edge passes over one filled level for every 20 anions, which in oxides usually puts it 0.2 to 0.7 eV under the highest, and with nitrogen can put it further. Its conduction edge passes over up to as many empty levels that are spread over fewer than ten atoms.", "run_times": ["r²SCAN and HSE06 on the channel's crystal in our DFT code (8 atoms): 26 s on 16 vCPUs (Intel Xeon).", "melt, quench and vibrations of the glass with PET-MAD, 6 runs (121 atoms): 2,111 to 2,794 s each on 4 vCPUs (AMD EPYC).", "r²SCAN relaxation of the glass in our DFT code, 6 runs (121 atoms): 128 to 686 s each on 16 vCPUs (AMD EPYC, Intel Xeon).", "levels of the glass in our DFT code, once with HSE06 and twice with dielectric-dependent PBE0, 6 runs (121 atoms): 360 to 688 s each on 16 vCPUs (AMD EPYC, Intel Xeon).", "melt and quench of the insulator on the channel with PET-MAD, 10 runs (236 atoms): 1,014 to 1,491 s each on 16 vCPUs (AMD EPYC).", "r²SCAN relaxation of the stack in our DFT code, 10 runs (236 atoms): 115 to 279 s each on 16 vCPUs (AMD EPYC, Intel Xeon)."]}